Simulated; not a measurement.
{"title": "HF breaking the Si–O back bond of (*O)₂SiF(OH), with H₂O as the proton's relay, on amorphous SiO₂ with 4.1 OH per nm², at site 2", "sort": "cleavage of a back bond", "process": "chemical etching, by neutral molecules or atoms in a vacuum, with no ions, light or solvent", "equation": "(*O)₂SiF(OH) + HF(g) + H₂O(g) → (*O)SiF₂(OH) + *OH + H₂O(g)", "notation": "A star marks an atom that is bound to the rest of the solid, a dot a dangling bond, and (g) one molecule or atom in the gas.", "surface": "amorphous SiO₂ with 4.1 OH per nm². On the reacting Si atom, F took the place of OH. The values are those of this slab's site 2 alone, and a glass's other sites can differ widely, even with the same formula.", "molecules": ["HF, hydrogen fluoride", "H₂O, water"], "series": [{"series": "A molecule breaks one of a surface atom's bonds (the etchant: HF; the surface: amorphous SiO₂ with 4.1 OH per nm²; the site: 2; the bond: to *O (a back bond); the atom's end groups: F(OH); the atom's bonds to the solid: 2)", "what_changes": "the proton's relay", "here": "H₂O"}, {"series": "A molecule breaks one of a surface atom's bonds (the etchant: HF; the proton's relay: H₂O; the surface: amorphous SiO₂ with 4.1 OH per nm²; the site: 2; the bond: to *O (a back bond); the atom's bonds to the solid: 2)", "what_changes": "the atom's end groups", "here": "F(OH)"}, {"series": "A molecule breaks one of a surface atom's bonds (the etchant: HF; the proton's relay: H₂O; the atom's end groups: F(OH); the atom's bonds to the solid: 2; the kind of bond: one to the solid)", "what_changes": "the surface and its site", "here": "amorphous SiO₂ with 4.1 OH per nm²; site 2; (*O)₂SiF(OH); bond to *O (a back bond)"}], "method": {"slab": "The slab was cut from a glass that the learned potential PET-MAD-S 1.6 quenched from the melt, and that r²SCAN+rVV10 relaxed to zero stress. Its lower part is held, and the cut bonds there are capped with H or OH. That potential chose which silanols to condense, and annealed the top, and r²SCAN+rVV10 then chose among several forms. For this record DFT relaxed all but the 34 held atoms of the slab's 100 (Si₂₉H₁₁O₅₉F), in a periodic cell of 12.05 by 12.04 Å at 91° (1.45 nm²) that is 25 Å high.", "dft": "Plane-wave PAW DFT, with a cutoff of 570 eV (around which the plane waves fade out), the Γ point alone, Gaussian smearing of 0.01 eV and a dipole correction. Each gas is one molecule in a box, at the same cutoff. Structures were converged on r²SCAN+rVV10's own forces, to 0.03 eV/Å unless a doubt says otherwise, by our optimiser, in which a learned potential only chooses the next point. Each energy is then a single point with a search for lower electronic states, magnetic ones included. The values in HSE06-D3(BJ), rev-vdW-DF2, RPBE and ωB97M-V are such single points on r²SCAN+rVV10's structures, and not those methods' own minima or saddles. RPBE has no dispersion term, so can put a state that dispersion binds, as it does a large adsorbed molecule, far too high. The values on a finer k-mesh are single points on the same structures.", "search": "Paths were searched with the potential PET-MAD (PET-MAD-S 1.6, learned from r²SCAN without spin), with D3(BJ) added. From 2 choices of reacting atoms it relaxed 176 poses with the bonds half made, tried to climb from 27 of them to saddles, and drove the bonds from 16 other starts, and found 29 paths, repeats included. 5 of the lowest paths were then tried in DFT. The record gives one that runs downhill from the gas if there is one, and otherwise the lowest, preferring those without side reactions. Each saddle has a negative curvature in DFT, and was followed down on both sides. A lower path, or another reaction altogether, may exist. Any barrier between the gas and the path's start wasn't searched for in DFT. Beside those counts, a second search from 34 new starts, with another learned potential, offered DFT two further paths. The lowest product was also sought by a second search, from new starts. Adsorbed forms were then sought again, by 234 relaxations on PET-MAD, this time also keeping those in which a proton passes to a base. DFT relaxed 1 of the new forms.", "clusters": "A value “on a cluster” is the slab's in ωB97M-V, plus the named method's less ωB97M-V's on H8F2O4Si2, which is cut from each structure around the reacting atoms, with H on its 4 cut bonds. A gas is its own cluster. Those runs are the DFT code's, all-electron and scalar-relativistic, with the functionals in x2c-TZVPPall with added diffuse functions, and with no counterpoise correction. CCSD(T) is on restricted Hartree–Fock orbitals, with a frozen core and frozen natural orbitals, in x2c-TZVPPall, and MP2 adds the step to x2c-QZVPPall with diffuse functions, without extrapolating. Whatever the cluster leaves out, such as most of a molecule's binding by dispersion, stays the hybrid's. As a test of the cut, the change from r²SCAN+rVV10 to ωB97M-V in the barrier differs by 0.05 eV between cluster and slab, or 11% of that value. The lowest product has a cluster of its own, around its reacting atoms and any other changed bonds, which is cut from the surface before the step too. No test of that cut is given.", "zero_point_terms": "They are harmonic, from the vibrations of 12 atoms at and around the reacting bonds, with all the others held.", "warnings": "The optimiser's points go through the program's interface for dynamics, which can warn of a trajectory's energy whenever the search jumps to an unrelated structure. A real change of electronic state at a given structure shows against its single point, and is then listed as a doubt."}, "known_errors": ["Where 17 saddles from the same search were set against experiments, mostly for small molecules on silicon and metals, r²SCAN+rVV10's energy from the gas was off by 0.38 eV on average (70% of their mean size), and too low in 16. Against seven measured activation energies of eliminations from silanes, halodisilanes and germanes in the gas, r²SCAN+rVV10 with zero-point terms was off by 0.18 eV on average (8%), and missed our mark on the changes between like reactions (0.28 eV off, or about 100% of their mean size). On those molecules ωB97M-V (7%) and CCSD(T) (5%) met our marks. The highest step of one atom's removal didn't predict the measured activation energies of eight whole etches of Si and SiO₂, and missed our mark. Three of those, all by halogens or their atoms, had a stage for which no path to a stable product was found, and the other five were off by 0.8 eV on average (about 80%).", "In a random 44 steps with a whole barrier, a harder search from another seed moved that by a mean 0.04 eV (3%), and lowered no highest saddle by over 0.05 eV, but in two it found only a barrier 0.3 or 0.5 eV (5 or 48%) higher. Of eight with a partial or stray path, it lowered one by 1.05 eV (75% of those barriers' mean). Of 11 with no barrier, it gave a saddle in one. ", "Energies are electronic ones, extrapolated to no smearing, with no zero-point, thermal or entropy terms and no spin–orbit coupling. They hold for this slab and coverage, and the slab's size wasn't varied for this case.", "A lower adsorbed form may still lie nearby. "], "doubts": ["This is one patch of 1.5 nm² of one glass, whose sites differ from each other and from other patches'. It has strained small rings, and hollows about 5 Å deep."], "reacting_bonds": {"mechanism_searched": "The reacting Si atom gains F, and the O atom from which it parts gains H. The proton goes by way of H₂O, which takes it and gives up one of its own.", "site_and_mechanism": "by a relay", "bonds_to_form": ["Si72–F101", "O103–H102", "O70–H104"], "bonds_to_break": ["F101–H102", "O103–H104", "Si72–O70"]}, "outcome": "Two saddles were found on the path. The step's largest rise is from intermediate 1 to the products apart.", "values": [{"quantity": "barrier", "definition": "The energy of saddle 2 less that of intermediate 1. It's the path's largest rise from a minimum to a later saddle. Each method takes its own largest such value, among the sound states that it calculated, so in CCSD(T) on a cluster and RPBE it's from the path's start to saddle 1; and in HSE06-D3(BJ) and ωB97M-V it's from the path's start to saddle 2.", "eV": {"r²SCAN+rVV10": 0.45, "CCSD(T) on a cluster": 0.42, "HSE06-D3(BJ)": 0.43, "rev-vdW-DF2": 0.44, "ωB97M-V": 0.39, "r²SCAN+rVV10 on a finer k-mesh": 0.45}, "zero_point_term_to_add_eV": {"r²SCAN+rVV10": -0.04}}, {"quantity": "saddle's energy from the gas", "definition": "The energy of saddle 2 less that of the reactants apart. It's negative where the saddle lies below the gas's level. Each method takes its own largest such value, among the sound states that it calculated, so in CCSD(T) on a cluster and RPBE it's from the reactants apart to saddle 1.", "eV": {"r²SCAN+rVV10": -0.96, "CCSD(T) on a cluster": -0.7, "HSE06-D3(BJ)": -0.73, "rev-vdW-DF2": -0.75, "RPBE": 0.23, "ωB97M-V": -0.82, "r²SCAN+rVV10 on a finer k-mesh": -0.96}, "agreement": "The slab's 4 methods with dispersion agree on the sign, and span 0.23 eV, or 24% of r²SCAN+rVV10's value. RPBE, without dispersion, has the opposite sign to r²SCAN+rVV10.", "zero_point_term_to_add_eV": {"r²SCAN+rVV10": 0.19}}, {"quantity": "reverse barrier", "definition": "The energy of saddle 1 less that of intermediate 1. It's the largest such rise on the way back from the path's end. Each method takes its own largest such value, among the sound states that it calculated, so in RPBE it's from the path's end to saddle 1.", "eV": {"r²SCAN+rVV10": 0.35, "CCSD(T) on a cluster": 0.31, "HSE06-D3(BJ)": 0.39, "rev-vdW-DF2": 0.37, "RPBE": 0.49, "ωB97M-V": 0.3, "r²SCAN+rVV10 on a finer k-mesh": 0.35}, "agreement": "The slab's 4 methods with dispersion span 0.09 eV, or 26% of r²SCAN+rVV10's value.", "zero_point_term_to_add_eV": {"r²SCAN+rVV10": -0.02}}, {"quantity": "largest rise", "definition": "Each method's own largest rise from one state to a later one, between the reactants and the products, among the states that it calculated. In r²SCAN+rVV10 it's from intermediate 1 to the products apart. In r²SCAN+rVV10 its surface after the step lies 0.31 eV above the lowest product found, so a better way to the gas may need up to that much less.", "eV": {"r²SCAN+rVV10": 0.99, "CCSD(T) on a cluster": 0.78, "HSE06-D3(BJ)": 0.89, "rev-vdW-DF2": 0.9, "ωB97M-V": 0.82, "r²SCAN+rVV10 on a finer k-mesh": 0.99}, "zero_point_term_to_add_eV": {"r²SCAN+rVV10": -0.15}}, {"quantity": "adsorption energy", "definition": "The energy of the path's start less that of the reactants apart. It's negative where the gas binds, before it reacts. Only places near the reacting sites were searched.", "eV": {"r²SCAN+rVV10": -1.37, "CCSD(T) on a cluster": -1.12, "HSE06-D3(BJ)": -1.16, "rev-vdW-DF2": -1.18, "ωB97M-V": -1.2, "r²SCAN+rVV10 on a finer k-mesh": -1.37}, "zero_point_term_to_add_eV": {"r²SCAN+rVV10": 0.19}}, {"quantity": "reaction energy", "definition": "The energy of the products apart less that of the reactants apart. It's negative where the step releases energy. The surface after was relaxed from this path's end, and may not be in its lowest form.", "eV": {"r²SCAN+rVV10": -0.42, "CCSD(T) on a cluster": -0.34, "HSE06-D3(BJ)": -0.28, "rev-vdW-DF2": -0.28, "RPBE": 0.02, "ωB97M-V": -0.38, "r²SCAN+rVV10 on a finer k-mesh": -0.42}, "agreement": "The slab's 4 methods with dispersion agree on the sign, and span 0.14 eV, or 33% of r²SCAN+rVV10's value.", "zero_point_term_to_add_eV": {"r²SCAN+rVV10": 0.08}}, {"quantity": "reaction energy to the lowest product found", "definition": "The same equation's energy, to the lowest product of a separate search over sites and conformers, which a learned potential proposed and DFT relaxed. No path to that product was calculated. This case's series take this value. Its route or site: by a relay. In it O60 is bonded to H104 and Si46; Si72 is bonded to F100, F101, O94 and O70; F101 is bonded to Si72; H104 is bonded to O60.", "eV": {"r²SCAN+rVV10": -0.73, "CCSD(T) on a cluster": -0.65, "HSE06-D3(BJ)": -0.62, "rev-vdW-DF2": -0.69, "RPBE": -0.55, "ωB97M-V": -0.69, "r²SCAN+rVV10 on a finer k-mesh": -0.73}, "agreement": "The slab's 4 methods with dispersion agree on the sign, and span 0.11 eV, or 15% of r²SCAN+rVV10's value. RPBE, without dispersion, has the same sign as r²SCAN+rVV10."}, {"quantity": "reaction energy before anything leaves", "definition": "The energy of the path's end less that of the reactants apart.", "eV": {"r²SCAN+rVV10": -1.14, "CCSD(T) on a cluster": -0.98, "HSE06-D3(BJ)": -0.94, "rev-vdW-DF2": -0.94, "RPBE": -0.26, "ωB97M-V": -1.03, "r²SCAN+rVV10 on a finer k-mesh": -1.14}, "agreement": "The slab's 4 methods with dispersion agree on the sign, and span 0.20 eV, or 18% of r²SCAN+rVV10's value. RPBE, without dispersion, has the same sign as r²SCAN+rVV10.", "zero_point_term_to_add_eV": {"r²SCAN+rVV10": 0.2}}, {"quantity": "desorption energy of what leaves", "definition": "The energy of the products apart less that of the path's end. It includes the surface's relaxation afterwards, and no barrier to it was searched for. In r²SCAN+rVV10 its surface after the step lies 0.31 eV above the lowest product found, so a better way to the gas may need up to that much less.", "eV": {"r²SCAN+rVV10": 0.72, "HSE06-D3(BJ)": 0.67, "rev-vdW-DF2": 0.66, "RPBE": 0.29, "ωB97M-V": 0.65, "r²SCAN+rVV10 on a finer k-mesh": 0.72}, "zero_point_term_to_add_eV": {"r²SCAN+rVV10": -0.11}}], "rate_constants": {"about": "log₁₀ of rates in s⁻¹ over one saddle at one site, by harmonic transition-state theory. Each takes its method's energies, and r²SCAN+rVV10's quantum vibrations of the atoms that the zero-point terms cover, with those under 50 cm⁻¹ raised to that. The spread is that of the methods with dispersion. It isn't the whole error, since tunnelling, other paths, anharmonic motion and the other atoms' entropy are left out. None is given where a barrier is too low for the theory, or from a molecule that the method binds by under 3kT. They haven't been checked against measurements, and aren't rates of growth or etching.", "tables": [{"of": "From intermediate 1 over saddle 2. The products lie above this saddle, so the whole step can be far slower. In CCSD(T) on a cluster and ωB97M-V another of the path's rises is larger, so there the step can be slower than this.", "rates": [{"celsius": 25, "log10_per_second": {"r²SCAN+rVV10": 6.4, "CCSD(T) on a cluster": 8.9, "HSE06-D3(BJ)": 7.0, "rev-vdW-DF2": 6.6, "RPBE": null, "ωB97M-V": 8.1}, "spread_in_decades": 2.5}, {"celsius": 250, "log10_per_second": {"r²SCAN+rVV10": 9.8, "CCSD(T) on a cluster": 11.2, "HSE06-D3(BJ)": 10.1, "rev-vdW-DF2": 9.9, "RPBE": null, "ωB97M-V": 10.8}, "spread_in_decades": 1.4}, {"celsius": 600, "log10_per_second": {"r²SCAN+rVV10": 11.7, "CCSD(T) on a cluster": null, "HSE06-D3(BJ)": 11.9, "rev-vdW-DF2": 11.8, "RPBE": null, "ωB97M-V": 12.3}}]}, {"of": "Backwards from intermediate 1 over saddle 1. The molecule can desorb instead, so this doesn't rank gases by how readily they react.", "rates": [{"celsius": 25, "log10_per_second": {"r²SCAN+rVV10": 7.3, "CCSD(T) on a cluster": 7.9, "HSE06-D3(BJ)": 6.6, "rev-vdW-DF2": 7.0, "RPBE": null, "ωB97M-V": 8.1}, "spread_in_decades": 1.5}, {"celsius": 250, "log10_per_second": {"r²SCAN+rVV10": 10.0, "CCSD(T) on a cluster": 10.3, "HSE06-D3(BJ)": 9.6, "rev-vdW-DF2": 9.8, "RPBE": null, "ωB97M-V": 10.4}, "spread_in_decades": 0.8}, {"celsius": 600, "log10_per_second": {"r²SCAN+rVV10": 11.4, "CCSD(T) on a cluster": 11.6, "HSE06-D3(BJ)": 11.2, "rev-vdW-DF2": 11.3, "RPBE": null, "ωB97M-V": 11.7}, "spread_in_decades": 0.5}]}]}, "notes": ["The path was built on another form of the surface, to which the potential relaxed it. In DFT that lies 0.04 eV below the prepared one, whose place it takes as the reference."], "states": {"about": "All of these are r²SCAN+rVV10's, unless a key names another method. An atom's number is its place in the cell, and a bonded neighbour is any atom within about 1.3 times the sum of the covalent radii, which at a saddle can be a mere contact. Energies count from the surface before the step, with any arriving gas far away. An imaginary wavenumber is from DFT's curvature along a direction that the optimiser's model gave, so its size is a lower limit. Stiff vibrations are the harmonic ones above 1300 cm⁻¹, of the atoms around the reacting bonds alone. A slab's gap and edges are those of the whole thin slab at its k-points, surface states and underside included, so they aren't the material's own. Where a molecule has no bound empty level, its LUMO is a state of its box. The dipole is the whole cell's, and is positive where its positive end is on top.", "in_order": [{"state": "the surface before the step", "is": "a minimum", "lengths_Å": {"Si72–O70": 1.61}, "stiff_vibrations_per_cm": [3566], "bonded_neighbours_Å": {"O70": "Si79 1.61, Si72 1.61", "Si72": "F100 1.59, O94 1.59, O70 1.61, O60 1.63"}, "bader_charges_e": {"O70": -1.68, "Si72": 3.36}, "gap_eV": {"r²SCAN+rVV10": 6.39, "HSE06-D3(BJ)": 7.5}, "band_edges_from_the_vacuum_eV": {"r²SCAN+rVV10": {"highest_filled": -8.2, "lowest_empty": -1.8}, "HSE06-D3(BJ)": {"highest_filled": -9.12, "lowest_empty": -1.62}}, "angles_deg": {"Si72–O70–Si79": 142}}, {"state": "the first arriving gas", "is": "a molecule of HF", "lengths_Å": {"F101–H102": 0.92}, "stiff_vibrations_per_cm": [4095], "bonded_neighbours_Å": {"F101": "H102 0.92", "H102": "F101 0.92"}, "bader_charges_e": {"F101": -0.72, "H102": 0.72}, "homo_lumo_gap_eV": {"r²SCAN+rVV10": 9.73, "HSE06-D3(BJ)": 10.74}}, {"state": "the second arriving gas", "is": "a molecule of H₂O", "lengths_Å": {"O103–H104": 0.96}, "stiff_vibrations_per_cm": [1643, 3811, 3912], "bonded_neighbours_Å": {"O103": "H104 0.96, H105 0.96", "H104": "O103 0.96"}, "bader_charges_e": {"O103": -1.14, "H104": 0.57}, "homo_lumo_gap_eV": {"r²SCAN+rVV10": 7.22, "HSE06-D3(BJ)": 7.97}}, {"state": "the path's start", "is": "a minimum", "energy_eV": -1.37, "lengths_Å": {"Si72–F101": 3.25, "O103–H102": 1.39, "O70–H104": 2.58, "F101–H102": 1.02, "O103–H104": 0.97, "Si72–O70": 1.62}, "stiff_vibrations_per_cm": [1336, 1648, 2301, 3618, 3647, 3702], "bonded_neighbours_Å": {"O70": "Si79 1.62, Si72 1.62", "Si72": "F100 1.59, O60 1.60, O94 1.61, O70 1.62", "F101": "H102 1.02", "H102": "F101 1.02", "O103": "H104 0.97, H105 0.97", "H104": "O103 0.97"}, "bader_charges_e": {"O70": -1.68, "Si72": 3.36, "F101": -0.78, "H102": 0.72, "O103": -1.19, "H104": 0.62, "sum over the atoms from the gas": 0.0}, "gap_eV": {"r²SCAN+rVV10": 6.26, "HSE06-D3(BJ)": 7.38}, "dipole_e_Å": -0.48}, {"state": "saddle 1", "is": "a saddle", "energy_eV": -1.06, "lengths_Å": {"Si72–F101": 1.82, "O103–H102": 1.01, "O70–H104": 1.8, "F101–H102": 1.58, "O103–H104": 0.99, "Si72–O70": 1.67}, "angles_deg": {"H102–F101–Si72": 119, "O70–Si72–F101": 84, "F101–H102–O103": 155, "H104–O103–H102": 100, "O103–H104–O70": 133, "Si72–O70–H104": 128}, "imaginary_wavenumber_per_cm": 357, "stiff_vibrations_per_cm": [1625, 1650, 2955, 3041, 3371, 3872], "bonded_neighbours_Å": {"O70": "Si79 1.61, Si72 1.67", "Si72": "O60 1.64, O94 1.65, O70 1.67, F100 1.67, F101 1.82", "F101": "Si72 1.82", "H102": "O103 1.01", "O103": "H104 0.99, H105 1.01, H102 1.01", "H104": "O103 0.99"}, "bader_charges_e": {"O70": -1.66, "Si72": 3.37, "F101": -0.86, "H102": 0.69, "O103": -1.22, "H104": 0.67}, "gap_eV": {"r²SCAN+rVV10": 6.21, "HSE06-D3(BJ)": 7.35}, "dipole_e_Å": -0.4}, {"state": "intermediate 1", "is": "a minimum", "energy_eV": -1.41, "lengths_Å": {"Si72–F101": 1.72, "O103–H102": 1.02, "O70–H104": 1.5, "F101–H102": 2.49, "O103–H104": 1.04, "Si72–O70": 1.71}, "stiff_vibrations_per_cm": [1702, 1726, 2405, 2844, 3227, 3862], "bonded_neighbours_Å": {"O70": "Si79 1.63, Si72 1.71", "Si72": "O60 1.65, O94 1.66, O70 1.71, F100 1.68, F101 1.72", "F101": "Si72 1.72", "H102": "O103 1.02", "O103": "H105 0.99, H102 1.02, H104 1.04", "H104": "O103 1.04"}, "bader_charges_e": {"O70": -1.64, "Si72": 3.37, "F101": -0.88, "H102": 0.68, "O103": -1.24, "H104": 0.68}, "gap_eV": {"r²SCAN+rVV10": 6.27, "HSE06-D3(BJ)": 7.4}, "dipole_e_Å": -0.45}, {"state": "saddle 2", "is": "a saddle", "energy_eV": -0.96, "lengths_Å": {"Si72–F101": 1.61, "O103–H102": 0.97, "O70–H104": 1.02, "F101–H102": 2.84, "O103–H104": 1.54, "Si72–O70": 2.18}, "angles_deg": {"H102–F101–Si72": 134, "O70–Si72–F101": 77, "F101–H102–O103": 86, "H104–O103–H102": 111, "O103–H104–O70": 176, "Si72–O70–H104": 112}, "imaginary_wavenumber_per_cm": 88, "stiff_vibrations_per_cm": [1414, 1653, 2671, 3573, 3824, 3879], "bonded_neighbours_Å": {"O70": "H104 1.02, Si79 1.64, Si72 2.18", "Si72": "F100 1.60, F101 1.61, O60 1.62, O94 1.65, O70 2.18", "F101": "Si72 1.61", "H102": "O103 0.97", "O103": "H105 0.96, H102 0.97", "H104": "O70 1.02"}, "bader_charges_e": {"O70": -1.52, "Si72": 3.37, "F101": -0.87, "H102": 0.63, "O103": -1.19, "H104": 0.67}, "gap_eV": {"r²SCAN+rVV10": 6.21, "HSE06-D3(BJ)": 7.34}, "dipole_e_Å": -0.52}, {"state": "the path's end", "is": "a minimum", "energy_eV": -1.14, "lengths_Å": {"Si72–F101": 1.58, "O103–H102": 0.97, "O70–H104": 1.0, "F101–H102": 3.33, "O103–H104": 1.66, "Si72–O70": 2.88}, "stiff_vibrations_per_cm": [1648, 3121, 3638, 3787, 3832], "bonded_neighbours_Å": {"O70": "H104 1.00, Si79 1.61", "Si72": "F101 1.58, F100 1.58, O60 1.61, O94 1.61", "F101": "Si72 1.58", "H102": "O103 0.97", "O103": "H105 0.96, H102 0.97", "H104": "O70 1.00"}, "bader_charges_e": {"O70": -1.5, "Si72": 3.37, "F101": -0.86, "H102": 0.62, "O103": -1.19, "H104": 0.66}, "gap_eV": {"r²SCAN+rVV10": 6.18, "HSE06-D3(BJ)": 7.34}, "dipole_e_Å": -0.58}, {"state": "the surface after the step", "is": "a minimum", "lengths_Å": {"Si72–F101": 1.58, "O70–H104": 0.96, "Si72–O70": 2.97}, "stiff_vibrations_per_cm": [3758, 3832], "bonded_neighbours_Å": {"O70": "H104 0.96, Si79 1.63", "Si72": "F101 1.58, F100 1.58, O94 1.61, O60 1.61", "F101": "Si72 1.58", "H104": "O70 0.96"}, "bader_charges_e": {"O70": -1.44, "Si72": 3.37, "F101": -0.86, "H104": 0.62}, "gap_eV": {"r²SCAN+rVV10": 6.4, "HSE06-D3(BJ)": 7.53}, "band_edges_from_the_vacuum_eV": {"r²SCAN+rVV10": {"highest_filled": -8.38, "lowest_empty": -1.97}, "HSE06-D3(BJ)": {"highest_filled": -9.3, "lowest_empty": -1.77}}, "dipole_e_Å": -0.52}, {"state": "the leaving gas", "is": "a molecule of H₂O", "lengths_Å": {"O103–H102": 0.96}, "stiff_vibrations_per_cm": [1642, 3810, 3912], "bonded_neighbours_Å": {"H102": "O103 0.96", "O103": "H102 0.96, H105 0.96"}, "bader_charges_e": {"H102": 0.57, "O103": -1.14}, "homo_lumo_gap_eV": {"r²SCAN+rVV10": 7.22, "HSE06-D3(BJ)": 7.97}}]}, "structures": {"about": "Positions in Å of the reacting groups and the atoms that hold them, with the vacuum along +z. The minima and saddles are r²SCAN+rVV10's. The slab is periodic in its plane, so two bonded atoms may be printed a cell apart.", "the path's start": "O60 8.00 5.92 13.02; O70 9.73 6.70 14.89; Si72 8.57 5.65 14.49; Si79 11.33 6.42 14.86; O94 7.42 5.59 15.62; F100 9.28 4.23 14.49; F101 7.59 8.21 16.23; H102 8.51 8.65 16.22; O103 9.66 9.42 16.13; H104 10.47 8.91 15.99; H105 9.59 10.02 15.37", "saddle 1": "O60 7.99 5.98 13.11; O70 9.90 6.81 15.05; Si72 8.46 6.03 14.68; Si79 11.43 6.33 14.93; O94 7.43 5.49 15.85; F100 9.23 4.56 14.63; F101 7.74 7.68 14.90; H102 8.66 8.87 15.38; O103 9.54 9.30 15.62; H104 10.15 8.54 15.49; H105 9.76 10.04 14.97", "saddle 2": "O60 7.91 5.99 13.11; O70 9.67 7.14 14.80; Si72 7.80 6.04 14.72; Si79 11.21 6.58 14.86; O94 6.43 5.23 15.19; F100 8.78 4.96 15.36; F101 7.35 7.49 15.26; H102 8.74 9.93 15.73; O103 9.47 9.37 16.05; H104 9.56 8.05 15.27; H105 10.27 9.90 15.94", "the path's end": "O60 7.83 5.97 13.10; O70 9.71 7.48 14.65; Si72 7.26 5.96 14.61; Si79 11.12 6.71 14.81; O94 5.89 5.11 14.74; F100 8.31 5.29 15.59; F101 6.94 7.39 15.20; H102 8.73 10.10 15.94; O103 9.44 9.54 16.31; H104 9.60 8.26 15.27; H105 10.23 10.08 16.31"}, "run_times": ["r²SCAN+rVV10 relaxation, with the learned potential PET-MAD choosing the steps, 16 runs (100 to 105 atoms): 34 to 115 s each on 16 vCPUs (AMD EPYC, Intel Xeon).", "r²SCAN+rVV10 single point, with a search for lower electronic states, 23 runs (100 to 105 atoms): 39 to 112 s each on 16 vCPUs (AMD EPYC, Intel Xeon).", "search for the lowest product with the learned potential PET-MAD and D3(BJ), 2 runs (102 to 105 atoms): 550 to 556 s each on 16 vCPUs (Intel Xeon).", "search for the step's paths with the learned potential PET-MAD and D3(BJ) (105 atoms): 7,650 s on 16 vCPUs (AMD EPYC).", "starts for a second search with the learned potential PET-MAD and D3(BJ) (105 atoms): 496 s on 8 vCPUs (AMD EPYC).", "searches for saddles and their ends with a learned potential, and not DFT (105 atoms): 96 s on one shared H100.", "single points on a second search's paths with the learned potential PET-MAD and D3(BJ) (105 atoms): 297 s on 4 vCPUs (AMD EPYC).", "r²SCAN+rVV10 relaxation of a molecule in the DFT code, with the learned potential PET-MAD choosing the steps, 3 runs (2 to 3 atoms): 11 to 25 s each on 8 vCPUs (AMD EPYC).", "r²SCAN+rVV10 single point of a molecule in the DFT code, with a search for lower electronic states, 6 runs (2 to 3 atoms): 12 to 24 s each on 8 vCPUs (AMD EPYC).", "r²SCAN+rVV10 search for saddles and their ends in the DFT code, with the learned potential PET-MAD choosing the steps (105 atoms): 789 s on 16 vCPUs (AMD EPYC).", "first guesses at the step's saddles with the learned potential PET-MAD and D3(BJ) (102 atoms): 385 s on 16 vCPUs (Intel Xeon).", "relaxations with a learned potential, and not DFT (102 atoms): 44 s on one shared H100.", "checks of the proposed structures with the learned potential PET-MAD and D3(BJ) (102 atoms): 78 s on 8 vCPUs (Intel Xeon).", "rev-vdW-DF2 single point, with a search for lower electronic states, 2 runs (100 to 102 atoms): 46 to 72 s each on 16 vCPUs (AMD EPYC, Intel Xeon).", "RPBE single point, with a search for lower electronic states, 2 runs (100 to 102 atoms): 23 to 24 s each on 16 vCPUs (AMD EPYC).", "HSE06-D3(BJ) single point, with a search for lower electronic states (102 atoms): 253 s on 16 vCPUs (AMD EPYC).", "ωB97M-V single point, with a search for lower electronic states (102 atoms): 1,458 s on 16 vCPUs (AMD EPYC).", "rev-vdW-DF2 single point of a molecule in the DFT code, with a search for lower electronic states, 3 runs (2 to 3 atoms): 9 to 20 s each on 8 vCPUs (AMD EPYC, Intel Xeon).", "RPBE single point of a molecule in the DFT code, with a search for lower electronic states, 3 runs (2 to 3 atoms): 6 to 10 s each on 8 vCPUs (AMD EPYC, Intel Xeon).", "HSE06-D3(BJ) single point of a molecule in the DFT code, with a search for lower electronic states, 3 runs (2 to 3 atoms): 12 to 16 s each on 8 vCPUs (AMD EPYC, Intel Xeon).", "ωB97M-V single point of a molecule in the DFT code, with a search for lower electronic states, 3 runs (2 to 3 atoms): 30 to 63 s each on 8 vCPUs (AMD EPYC, Intel Xeon).", "HSE06-D3(BJ) single point, with a search for lower electronic states (100 atoms): 12 s on one H200.", "ωB97M-V single point, with a search for lower electronic states (100 atoms): 30 s on one H200.", "rev-vdW-DF2 single points on 6 structures in the DFT code, with a search for lower electronic states (105 atoms): 225 s on 16 vCPUs (AMD EPYC).", "RPBE single points on 6 structures in the DFT code, with a search for lower electronic states (105 atoms): 131 s on 16 vCPUs (AMD EPYC).", "HSE06-D3(BJ) single points on 6 structures in the DFT code, with a search for lower electronic states (105 atoms): 63 s on one H200.", "ωB97M-V single points on 6 structures in the DFT code, with a search for lower electronic states (105 atoms): 136 s on one H200.", "r²SCAN+rVV10 single points on 6 structures in the DFT code, with a search for lower electronic states (105 atoms): 515 s on 16 vCPUs (AMD EPYC).", "r²SCAN+rVV10 force constants by finite differences in the DFT code, 7 runs (100 to 105 atoms): 400 to 983 s each on 16 vCPUs (AMD EPYC, Intel Xeon).", "r²SCAN+rVV10 force constants by finite differences in the DFT code, 3 runs (2 to 3 atoms): 25 to 39 s each on 8 vCPUs (AMD EPYC).", "search for adsorbed complexes with the learned potential PET-MAD and D3(BJ), 2 runs (105 atoms): 753 to 1,482 s each on 16 vCPUs (AMD EPYC, Intel Xeon).", "single points of a molecule or a capped cluster in HSE06-D3(BJ), ωB97M-V, r²SCAN+rVV10, in a triple-zeta basis, in the DFT code, 12 runs (2 to 16 atoms): 3 to 15 s each on 8 vCPUs (AMD EPYC, AMD EPYC 9755).", "CCSD(T) of a molecule or a capped cluster in a triple-zeta basis, with MP2 in a quadruple-zeta one, in the DFT code, 9 runs (11 to 16 atoms): 31 to 82 s each on 16 vCPUs (AMD EPYC, AMD EPYC 9755, Intel Xeon).", "CCSD(T) of a molecule or a capped cluster in a triple-zeta basis, with MP2 in a quadruple-zeta one, in the DFT code, 3 runs (2 to 3 atoms): 3 to 4 s each on 8 vCPUs (AMD EPYC)."]}